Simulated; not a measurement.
{"material": "amorphous SiO₂/largely crystalline HfO₂ with an oxide layer of 75% Y and 25% Li", "family": "dipole layers between amorphous silica and largely crystalline hafnia", "design": {"dopant": "Li", "codopant": "Y", "share": 75}, "added_cations_1e14_per_cm2": {"Li": 1.81, "Y": 5.44}, "method": "Learned potentials made this structure. NEP89 quenched the two films, and PET-MAD relaxed them, and then, with every mass set to 25 u, melted the middle of the stack at 5000 K, held it at 3200 K for 4.5 ps, cooled it to 1400 K in 9 ps and then to 100 K, and relaxed it. r²SCAN at 500 eV (PAW, Γ point, dipole correction) then relaxed it for up to 12 steps, towards 0.12 eV/Å. Atoms tagged 0 stayed where the potentials put them, and those tagged 2 moved as one body. The undoped stacks' and crystalline oxides' values were calculated beforehand in the DFT code, with the same PAW files. A threshold shift is the vacuum step of a blank, which is the same stack with a layer of HfO₂, less this stack's.", "check_against_measurements": "This method missed its check: for six elements, differences between mean shifts were 0.32 V off, where 0.25 was allowed and predicting no change gives 0.44. That supports a large change's direction, and not its size. The other quantities are unchecked. No measured shift was compared for Li. Measured with Y alone, in other stacks: −0.14 V for 0.1 nm of its oxide, and −0.22 V for 0.7 nm (Zheng et al., IEEE Transactions on Electron Devices, 2022).", "limits": "There is no silicon channel, gate metal or fixed charge, and the layer was put at the interface by hand. The potentials have no explicit long-range electrostatics. PET-MAD's energies favour large dipoles more than r²SCAN's do, so it probably exaggerates differences between layers. The slab's free faces can set its gap. The melt's height is fixed by an assumed volume for each oxide, which the added thickness mostly repeats.", "note": "This is one small glass. Its step scatters from glass to glass by 0.6 to 1.2 V, depending on the layer, so only the mean of many is a prediction. A state's shares are as the DFT code divides it among the atoms, and another division would give other shares.", "zero_of_the_shifts": "The blank only adds HfO₂ to HfO₂, which should shift nothing, yet its vacuum step lies 0.26 ± 0.05 V from that of the stack with no layer, for an unknown cause. So the zero of these shifts is unsure by about that much, and those from the blank were mostly more negative than the measured ones.", "threshold_shift_of_all_cells_V": {"mean": -0.529, "standard_error": 0.073, "cells": 128, "mean_from_the_stack_with_no_layer": -0.265}, "r2SCAN": {"vacuum_step_hafnia_less_silica_eV": -1.571, "slab_gap_eV": 3.662, "highest_filled_state_shares": {"Si": 0.0, "O": 0.94, "Hf": 0.05, "Y": 0.0, "Li": 0.0}, "lowest_empty_state_shares": {"Si": 0.0, "O": 0.39, "Hf": 0.61, "Y": 0.0, "Li": 0.0}, "threshold_shift_V": -0.295, "largest_force_left_eV_per_angstrom": 0.089, "dopants": {"Li": {"effective_coordination_number": 2.77, "oxygen_bond_angstrom": 2.005, "share_of_its_oxygens_on_Si": 1.0, "share_of_its_oxygens_on_Hf": 0.0}, "Y": {"effective_coordination_number": 4.92, "oxygen_bond_angstrom": 2.274, "share_of_its_oxygens_on_Si": 0.48, "share_of_its_oxygens_on_Hf": 0.67}}, "Si_O_Si_bridges": 39, "oxygens_on_one_Si": 18, "O_O_bonds": 0}, "structure_from_the_learned_potentials": {"cell_angstrom": [10.5, 10.5, 29.0], "elements": "Si O O O O Si O Si O O O O O O O O Si O O O O Si Si O Si Si Si Si O O O O O O O O O Si O O O Si Si O O O Si O Si Si Si Si O O Si O O O O O O O Si Si O O Si Si O Si O O O O O O O Hf O O O O O O Hf Hf Hf Hf Hf Hf Hf O O Hf Hf Hf Hf Hf Hf Hf Hf Hf Hf O O O O O Hf O O O Hf O O Hf O O O O O O O O O O O O O Hf O O Hf O O O O O Hf O O O O O O Y Y Li O Li O O Y Y O Y O O O O O Y", "tags": "000001100110010111111111100010001000000110111110011101001001010011111110221112121112121112222121111112212212211121221112221222122211222211122112111111111111111111", "positions_angstrom": [[9.438, 1.567, 7.452], [3.667, 6.087, 7.612], [10.252, 8.343, 5.832], [7.912, 2.169, 7.605], [0.241, 3.894, 8.734], [9.487, 8.443, 12.69], [4.788, 1.096, 15.091], [0.986, 3.529, 7.36], [6.335, 0.138, 7.367], [3.366, 6.359, 14.904], [3.084, 9.328, 12.01], [3.45, 8.221, 9.135], [4.907, 9.695, 5.475], [1.082, 1.822, 11.141], [9.073, 8.654, 8.331], [0.576, 3.723, 12.938], [1.488, 4.944, 12.29], [5.131, 2.556, 11.646], [0.982, 5.325, 10.773], [5.133, 10.489, 10.494], [1.028, 6.184, 13.25], [6.166, 6.874, 10.821], [5.121, 10.171, 14.393], [3.429, 3.844, 15.855], [10.135, 4.917, 9.871], [6.342, 1.71, 7.722], [2.511, 9.424, 8.545], [1.383, 8.343, 6.035], [8.385, 9.681, 12.776], [2.467, 2.821, 7.482], [5.47, 8.047, 7.415], [5.261, 2.635, 6.906], [4.72, 9.374, 17.407], [9.355, 0.16, 6.672], [1.267, 4.969, 6.686], [10.402, 2.577, 6.596], [9.43, 6.233, 9.072], [3.481, 10.419, 5.887], [10.253, 1.352, 8.846], [1.682, 10.235, 9.653], [5.19, 6.338, 9.602], [2.72, 5.62, 6.365], [4.026, 3.006, 17.134], [9.061, 4.261, 10.864], [6.019, 2.014, 9.275], [0.452, 8.954, 13.133], [0.695, 2.124, 12.706], [7.583, 8.795, 6.087], [6.082, 9.27, 6.552], [5.879, 1.42, 10.767], [4.612, 9.465, 11.69], [8.914, 7.65, 9.638], [2.229, 6.995, 5.602], [9.736, 0.026, 10.848], [9.071, 9.065, 6.743], [2.196, 9.582, 5.316], [8.962, 7.399, 13.839], [1.453, 8.596, 7.641], [3.56, 4.339, 5.699], [7.35, 7.624, 10.013], [3.37, 10.364, 7.527], [9.618, 7.894, 11.122], [4.518, 7.212, 8.424], [3.714, 2.834, 6.386], [9.605, 1.628, 12.904], [3.477, 6.222, 17.33], [8.736, 0.557, 12.003], [2.76, 5.401, 16.028], [1.862, 1.517, 13.65], [0.492, 0.73, 10.104], [7.417, 1.362, 11.474], [3.457, 1.497, 5.456], [0.299, 9.826, 21.657], [3.804, 2.052, 21.865], [1.184, 5.213, 16.07], [7.87, 1.918, 17.115], [6.188, 0.68, 18.884], [7.302, 0.58, 23.246], [7.288, 4.371, 18.324], [7.298, 9.826, 21.659], [5.604, 2.781, 16.915], [5.356, 5.859, 19.686], [5.544, 2.829, 20.087], [5.55, 6.987, 23.677], [7.362, 2.451, 19.133], [3.802, 0.578, 23.244], [9.534, 0.694, 17.273], [7.363, 9.377, 19.416], [4.358, 7.739, 16.012], [2.05, 8.417, 22.141], [9.051, 3.17, 22.161], [9.049, 4.544, 23.63], [2.052, 1.73, 23.681], [10.228, 5.994, 14.83], [5.551, 8.417, 22.141], [0.376, 0.832, 19.88], [3.668, 2.135, 19.659], [6.07, 0.614, 16.891], [7.317, 5.987, 19.516], [3.471, 6.094, 19.384], [2.854, 9.588, 18.232], [7.3, 5.836, 23.256], [3.8, 5.837, 23.255], [5.765, 8.531, 20.102], [9.05, 6.986, 23.676], [5.549, 9.791, 23.608], [10.412, 0.208, 15.667], [2.048, 4.544, 23.63], [5.552, 3.169, 22.162], [6.095, 6.686, 15.882], [6.101, 3.714, 14.124], [2.555, 8.008, 19.423], [0.3, 5.836, 23.254], [7.479, 7.478, 18.236], [3.799, 4.577, 21.676], [0.301, 0.58, 23.244], [7.89, 9.875, 17.322], [6.353, 9.637, 15.31], [3.601, 1.484, 17.635], [0.3, 4.578, 21.675], [5.55, 4.545, 23.63], [7.301, 4.579, 21.675], [2.255, 8.794, 16.557], [0.301, 2.055, 21.866], [9.053, 9.789, 23.609], [2.049, 6.986, 23.675], [2.426, 0.484, 19.73], [3.801, 7.3, 21.86], [0.3, 7.3, 21.858], [9.051, 8.416, 22.142], [9.426, 5.685, 19.283], [9.005, 3.186, 20.134], [2.052, 3.169, 22.161], [9.052, 1.729, 23.683], [7.3, 7.3, 21.858], [7.303, 2.054, 21.867], [1.884, 2.976, 20.143], [8.694, 4.744, 14.676], [0.193, 4.143, 19.461], [5.554, 1.729, 23.684], [2.052, 9.792, 23.61], [1.494, 5.621, 19.206], [9.055, 8.402, 20.065], [3.796, 9.825, 21.656], [8.807, 0.678, 19.496], [0.039, 7.449, 18.614], [6.888, 4.459, 15.977], [1.797, 8.039, 12.104], [0.151, 2.22, 18.344], [4.568, 4.452, 11.029], [3.635, 3.852, 18.465], [6.467, 5.567, 11.692], [4.167, 2.906, 13.584], [7.728, 4.047, 12.554], [5.372, 8.021, 11.63], [7.835, 8.045, 16.033], [0.449, 9.918, 18.436], [3.92, 9.107, 14.59], [5.429, 10.342, 12.856], [9.811, 7.156, 16.456], [3.036, 4.46, 12.359], [1.648, 9.96, 14.576]]}, "structure_after_r2SCAN": {"cell_angstrom": [10.5, 10.5, 29.0], "elements": "Si O O O O Si O Si O O O O O O O O Si O O O O Si Si O Si Si Si Si O O O O O O O O O Si O O O Si Si O O O Si O Si Si Si Si O O Si O O O O O O O Si Si O O Si Si O Si O O O O O O O Hf O O O O O O Hf Hf Hf Hf Hf Hf Hf O O Hf Hf Hf Hf Hf Hf Hf Hf Hf Hf O O O O O Hf O O O Hf O O Hf O O O O O O O O O O O O O Hf O O Hf O O O O O Hf O O O O O O Y Y Li O Li O O Y Y O Y O O O O O Y", "tags": "000001100110010111111111100010001000000110111110011101001001010011111110221112121112121112222121111112212212211121221112221222122211222211122112111111111111111111", "positions_angstrom": [[9.438, 1.567, 7.452], [3.667, 6.087, 7.612], [10.252, 8.343, 5.832], [7.912, 2.169, 7.605], [0.241, 3.894, 8.734], [9.54, 8.436, 12.622], [4.748, 1.014, 14.995], [0.986, 3.529, 7.36], [6.335, 0.138, 7.367], [3.393, 6.216, 14.768], [3.046, 9.427, 12.033], [3.45, 8.221, 9.135], [4.907, 9.695, 5.475], [1.083, 1.865, 11.104], [9.073, 8.654, 8.331], [0.598, 3.753, 12.921], [1.526, 4.944, 12.224], [5.23, 2.623, 11.6], [0.981, 5.33, 10.73], [5.044, 10.552, 10.412], [1.107, 6.203, 13.171], [6.149, 6.926, 10.817], [5.228, 10.149, 14.272], [3.45, 3.725, 15.713], [10.127, 4.918, 9.855], [6.342, 1.71, 7.722], [2.511, 9.424, 8.545], [1.383, 8.343, 6.035], [8.432, 9.664, 12.751], [2.467, 2.821, 7.482], [5.47, 8.047, 7.415], [5.261, 2.635, 6.906], [4.815, 9.227, 17.218], [9.355, 0.16, 6.672], [1.267, 4.969, 6.686], [10.402, 2.577, 6.596], [9.43, 6.233, 9.072], [3.481, 10.419, 5.887], [10.253, 1.352, 8.846], [1.7, 10.241, 9.657], [5.204, 6.348, 9.597], [2.72, 5.62, 6.365], [4.097, 2.883, 16.958], [9.049, 4.27, 10.848], [6.039, 2.04, 9.261], [0.508, 8.936, 13.025], [0.706, 2.15, 12.673], [7.583, 8.795, 6.087], [6.082, 9.27, 6.552], [5.894, 1.428, 10.736], [4.566, 9.534, 11.622], [8.915, 7.649, 9.619], [2.229, 6.995, 5.602], [9.779, 0.015, 10.84], [9.071, 9.065, 6.743], [2.196, 9.582, 5.316], [9.023, 7.352, 13.728], [1.453, 8.596, 7.641], [3.56, 4.339, 5.699], [7.359, 7.659, 10.04], [3.37, 10.364, 7.527], [9.667, 7.895, 11.065], [4.518, 7.212, 8.424], [3.714, 2.834, 6.386], [9.62, 1.641, 12.863], [3.542, 6.088, 17.198], [8.764, 0.545, 11.975], [2.795, 5.284, 15.916], [1.905, 1.542, 13.574], [0.51, 0.744, 10.092], [7.435, 1.304, 11.418], [3.457, 1.497, 5.456], [0.42, 9.681, 21.43], [3.925, 1.907, 21.638], [1.214, 5.098, 15.984], [7.967, 1.824, 16.944], [6.301, 0.566, 18.697], [7.424, 0.435, 23.019], [7.418, 4.284, 18.169], [7.419, 9.68, 21.432], [5.684, 2.712, 16.76], [5.491, 5.706, 19.446], [5.659, 2.706, 19.877], [5.671, 6.841, 23.45], [7.49, 2.373, 18.95], [3.923, 0.433, 23.018], [9.678, 0.581, 17.048], [7.486, 9.279, 19.174], [4.401, 7.605, 15.852], [2.172, 8.272, 21.915], [9.172, 3.025, 21.934], [9.17, 4.399, 23.404], [2.173, 1.585, 23.454], [10.284, 5.907, 14.701], [5.672, 8.271, 21.914], [0.507, 0.782, 19.653], [3.785, 1.995, 19.46], [6.206, 0.592, 16.713], [7.44, 5.979, 19.322], [3.597, 6.0, 19.268], [2.949, 9.482, 18.021], [7.421, 5.691, 23.029], [3.921, 5.692, 23.028], [5.924, 8.345, 19.88], [9.171, 6.84, 23.45], [5.67, 9.646, 23.382], [10.578, 0.109, 15.46], [2.17, 4.399, 23.403], [5.673, 3.023, 21.935], [6.167, 6.651, 15.678], [6.09, 3.667, 14.07], [2.655, 7.918, 19.251], [0.421, 5.691, 23.028], [7.56, 7.38, 17.97], [3.92, 4.431, 21.449], [0.423, 0.435, 23.018], [8.032, 9.782, 17.128], [6.564, 9.762, 15.093], [3.69, 1.355, 17.442], [0.421, 4.433, 21.448], [5.671, 4.4, 23.403], [7.422, 4.433, 21.448], [2.365, 8.659, 16.344], [0.422, 1.91, 21.639], [9.175, 9.644, 23.383], [2.17, 6.841, 23.448], [2.541, 0.352, 19.532], [3.922, 7.155, 21.633], [0.421, 7.154, 21.631], [9.172, 8.27, 21.915], [9.548, 5.574, 19.019], [9.176, 3.045, 19.912], [2.174, 3.024, 21.934], [9.173, 1.583, 23.456], [7.421, 7.154, 21.632], [7.424, 1.909, 21.64], [1.959, 2.796, 19.92], [8.696, 4.717, 14.552], [0.311, 4.046, 19.196], [5.675, 1.584, 23.457], [2.173, 9.646, 23.383], [1.642, 5.501, 19.093], [9.136, 8.221, 19.835], [3.917, 9.68, 21.43], [8.948, 0.552, 19.296], [0.184, 7.354, 18.402], [6.932, 4.456, 15.881], [1.763, 8.062, 11.898], [0.269, 2.118, 18.078], [4.611, 4.529, 11.026], [3.721, 3.711, 18.302], [6.431, 5.636, 11.714], [4.164, 2.845, 13.496], [7.653, 4.038, 12.489], [5.31, 8.088, 11.562], [7.922, 8.003, 15.802], [0.577, 9.83, 18.21], [4.143, 8.967, 14.415], [5.431, 10.435, 12.731], [9.892, 7.088, 16.286], [3.057, 4.421, 12.262], [1.842, 9.9, 14.348]]}, "run_times": ["melt and quench of 2 cells with the learned potential PET-MAD, 64 runs (162 atoms): 1,920 to 5,790 s each on 4 vCPUs (AMD EPYC, Intel Xeon).", "r²SCAN relaxation, 128 runs (162 atoms): 92 to 1,271 s each on 16 vCPUs (AMD EPYC, Intel Xeon).", "HSE06 single point, 4 runs (162 atoms): 438 to 804 s each on 16 vCPUs (AMD EPYC, Intel Xeon)."]}